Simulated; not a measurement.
{"formula": "Sc4SbTe3", "space_group": "I4/mmm", "property": "orbital make-up of the electronic states", "method": {"name": "r²SCAN+rVV10, with Löwdin's projections of the states", "program": "our DFT code", "known_error": "In our tests on 61 crystals, our DFT code and VASP agreed within 0.05 eV on a centre and 1 point on a share nine times in ten, but another choice of orbitals often changes a share by 10 to 60% of itself, and typically moves a centre by 0.1 eV, or by 0.3 for an early metal's d and 0.7 for a metal's p."}, "notes": ["Our DFT code projects the states on free atoms' orbitals, made orthogonal by Löwdin's method, and our own script averages over energy, so counts and shares are approximate.", "A shell's centre is the mean energy of the middle 80% of its filled states, over all its element's atoms, and its marks are the means around their 10% and 90% points. Its count includes its share of the bonds, so a formally empty shell has one too.", "Energies are from the Fermi level, and states are counted down to −17 eV. A shell may have gaps between its marks, so its centre is a mean and needn't be a level. Weight in a distant band can pull a mark far out, and the centre too.", "Densities of states are of both spins, and are converged to about 5%, except beside narrow peaks and in dips. Those at the Fermi level are averaged over about 0.1 eV, so beside a steep edge they take in its tail.", "The rest of the states lies in shells that aren't named, such as most elements' outer s, or in no orbital, as between the atoms. Most metals' empty p shells aren't projected on, so their neighbours' counts and shares take in part of that weight.", "The d shell of Sc is wide enough to take in part of the neighbours' states, so its weight in the filled states and at the Fermi level can be too high.", "These states are calculated without spin–orbit coupling, which would split Sb 5p and Te 5p."], "structure": {"cell": {"a": 5.857, "c": 11.736}, "sites": [["Sc", "4c", 0, 0.5, 0], ["Sc", "4e", 0, 0, 0.2422], ["Sb", "2a", 0, 0, 0], ["Te", "2b", 0, 0, 0.5], ["Te", "4d", 0, 0.5, 0.25]], "relaxed_in": "r²SCAN+rVV10", "starting_structure": "a calculated one from the Alexandria database"}, "values": {"filled_shells": {"Sc 3d": {"electrons_per_atom": 2.0, "centre_eV": -2.84, "lower_mark_eV": -7.4, "upper_mark_eV": -0.2}, "Sb 5s": {"electrons_per_atom": 1.6, "centre_eV": -10.24, "lower_mark_eV": -10.3, "upper_mark_eV": -9.0}, "Sb 5p": {"electrons_per_atom": 4.1, "centre_eV": -3.24, "lower_mark_eV": -5.4, "upper_mark_eV": -2.3}, "Te 5s": {"electrons_per_atom": 1.7, "centre_eV": -12.9, "lower_mark_eV": -13.4, "upper_mark_eV": -12.1}, "Te 5p": {"electrons_per_atom": 4.7, "centre_eV": -4.58, "lower_mark_eV": -5.9, "upper_mark_eV": -3.2}}, "states_at_the_fermi_level_per_eV_per_atom": 0.58, "mean_states_per_eV_per_atom_in_ranges_from_the_fermi_level": {"−1.5 to 0 eV": 0.25, "−0.3 to 0 eV": 0.53, "0 to 0.3 eV": 0.73, "0 to 1.5 eV": 1.79}, "shares_at_the_fermi_level_percent": {"Sc 3d": 87, "Te 5p": 4, "Sb 5p": 1, "the rest": 7}, "states_at_the_fermi_level_per_eV_per_atom_of_its_element": {"Sc 3d": 1.01, "Sb 5s": 0.004, "Sb 5p": 0.069, "Te 5s": 0.006, "Te 5p": 0.058}}, "ground_state": {"method": "r²SCAN+rVV10", "program": "our DFT code", "energy_above_hull_meV_per_atom": 50, "magnetic_order": "none"}, "notes_on_the_results": {"notes": ["Within 1.5 eV of the Fermi level the density of states, per eV and atom and averaged over about 0.1 eV, is highest (3.24) at +1.35 eV. Within 1.5 eV of the Fermi level it is lowest (0.027) at the lower end of that range."]}, "run_times": {"this_property": ["Our DFT code, r²SCAN+rVV10 single point with density of states (8 atoms, 7×7×7 k-mesh, 13×13×13 k-mesh for the density of states): 28 s on 16 vCPUs (AMD EPYC)."]}}